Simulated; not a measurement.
{"formula": "Sr3Be2O5", "space_group": "P2_1/c", "property": "Seebeck coefficient against doping and temperature", "of": {"carriers": "electrons"}, "method": {"name": "Boltzmann equation at a constant relaxation time, on r²SCAN's bands with spin–orbit coupling", "program": "The DFT code and BoltzTraP2 26.3.1", "known_error": "In our only tests with gaps over 1 eV in r²SCAN, on three oxides and TiCoSb, whose gaps reach 2.2 eV, it fell short of all 14 measured coefficients, typically by a third. Our checks add no k-points between the lines that a note describes, so a value can occasionally be off by several times what they show, above all where many bands cross near an edge, as in a supercell."}, "notes": ["Each mass is that of one parabolic band with as many electrons and the same conductivity or Seebeck coefficient.", "The values without an axis are for grains of all orientations side by side. In so low a symmetry the axes are the conductivity's principal ones, which are found anew at each doping and temperature.", "While one sign of carrier conducts, the coefficient depends on how the relaxation time changes with energy, and not on its length. The second set of values has scattering in proportion to the density of states, which in doped crystals missed measurements by more, nearly always falling short, and sometimes had the wrong sign.", "The highest power factor is sought among the dopings of 10¹⁷ to 10²¹ per cm³ that give the coefficient the carriers' own sign, and leave the Fermi level within 0.5 eV of the gap.", "Doping only moves the Fermi level in the static crystal's bands, which is crude at 10²¹ per cm³. Phonon drag and polarons are left out, and whether the crystal can be so doped or so heated isn't calculated.", "The remaining notes are on the crystal's structure and ground state.", "The gap in r²SCAN is typically 20 to 30% too narrow, by our tests."], "values": {"net_doping_per_cm3": [1e+18, 1e+19, 1e+20, 1e+21], "seebeck_coefficient_microvolt_per_K": {"300 K": [-393, -203, -64, null], "600 K": [-483, -288, -117, null], "900 K": [-538, -341, -159, null]}, "seebeck_coefficient_with_scattering_by_density_of_states_microvolt_per_K": {"300 K": [-348, -162, -40, null], "600 K": [-435, -242, -80, null], "900 K": [-486, -290, -113, null]}, "seebeck_coefficient_by_axis_microvolt_per_K": {"best conducting": {"300 K": [-393, -203, -64, null], "600 K": [-484, -289, -118, null], "900 K": [-539, -342, -160, null]}, "second": {"300 K": [-393, -203, -64, null], "600 K": [-484, -288, -117, null], "900 K": [-538, -341, -159, null]}, "third": {"300 K": [-392, null, -63, null], "600 K": [-482, -287, -116, null], "900 K": [-536, -339, -157, null]}}, "conductivity_over_relaxation_time_1e18_per_ohm_m_s": {"300 K": [0.062, 0.62, 5.9, null], "600 K": [0.06, 0.6, 5.8, null], "900 K": [0.058, 0.58, 5.6, null]}, "conductivity_over_relaxation_time_by_axis_1e18_per_ohm_m_s": {"best conducting": {"300 K": [0.085, 0.85, 8.1, null], "600 K": [0.083, 0.82, 8.0, null], "900 K": [0.08, 0.8, 7.8, null]}, "second": {"300 K": [0.053, 0.53, 5.0, null], "600 K": [0.051, 0.51, 4.9, null], "900 K": [0.05, 0.49, 4.8, null]}, "third": {"300 K": [0.049, null, 4.6, null], "600 K": [0.047, 0.47, 4.4, null], "900 K": [0.045, 0.45, 4.3, null]}}, "fermi_level_above_the_conduction_band_bottom_eV": {"300 K": [-0.05, 0.02, 0.16, null], "600 K": [-0.16, -0.03, 0.15, null], "900 K": [-0.29, -0.11, 0.12, null]}, "conductivity_mass_in_electron_masses": {"300 K": [0.45, 0.46, 0.48, null], "600 K": [0.47, 0.47, 0.49, null], "900 K": [0.48, 0.48, 0.5, null]}, "seebeck_mass_in_electron_masses": {"300 K": [0.46, 0.46, 0.47, null], "600 K": [0.46, 0.46, 0.47, null], "900 K": [0.47, 0.47, 0.48, null]}, "highest_power_factor_over_relaxation_time_1e10_W_per_m_K2_s": {"300 K": 2.9, "600 K": 8.0, "900 K": 15}, "doping_at_that_power_factor_per_cm3": {"300 K": 3e+19, "600 K": 8e+19, "900 K": 2e+20}, "seebeck_coefficient_at_that_power_factor_microvolt_per_K": {"300 K": -134, "600 K": -134, "900 K": -131}, "gap_of_these_bands_eV": 4.54}, "structure": {"cell": {"a": 3.715, "b": 9.599, "c": 7.902, "beta": 99.15}, "sites": [["Sr", "2a", 0, 0, 0], ["Sr", "4e", 0.4299, 0.1811, 0.6572], ["Be", "4e", 0.131, 0.6066, 0.1447], ["O", "2c", 0, 0, 0.5], ["O", "4e", 0.0087, 0.7396, 0.6217], ["O", "4e", 0.422, 0.5599, 0.2961]], "relaxed_in": "r²SCAN", "starting_structure": "a calculated one from the Open Quantum Materials Database"}, "ground_state": {"method": "r²SCAN", "program": "dft", "energy_above_hull_meV_per_atom": 3, "magnetic_order": "none"}, "notes_on_the_results": {"notes": ["The bands have a gap of 4.54 eV, against a gap of 4.54 eV without spin–orbit coupling.", "Within 0.3 eV of their bottom, the conduction bands have minima at Γ (one valley).", "The sums count the calculated bands' states within 1.2 eV of the band edges, with BoltzTraP2's limit on the Fermi function's argument (fd._FD_XMAX) set to 60. For the second set, our script finds the mean squared velocity at each energy in bins of 0.005 meV, on up to eight randomly shifted k-meshes.", "BoltzTraP2 interpolated the bands from 543 k-points that symmetry leaves distinct, and misses further points near the edges by about 1 meV. The crystal's lattice planes lie up to 9.6 Å apart, so each k-point near a band edge was put on a line of 12 across the zone, at right angles to those planes. As a check, the sums were repeated with lines of half as many, and with a Fourier series that is smoother from one line to the next, each time with other random shifts. That changes the given tables of Seebeck coefficients and conductivities by 5% or less, with a coefficient's size taken as at least 86 μV/K and at most 500. Any that it changes by over 5%, or doesn't give, is null, as is an axis's coefficient wherever its conductivity is. So is any mass or power factor that rests on one, or itself changes by over 10%, or whose best doping isn't settled.", "A Seebeck coefficient is also null where the Fermi level would lie over 0.5 eV beyond the gap, which wasn't calculated."]}, "run_times": {"this_property": ["r²SCAN+SOC single point with band energies, 3 runs (20 atoms, 36 k-points): from 26 s (bands at 50 k-points) to 1.8 min (bands at 115 k-points) on 16 vCPUs (Intel Xeon), summing to 2.7 min.", "r²SCAN+SOC single point with band energies, 2 runs (20 atoms, 36 k-points, bands at 184 k-points): 1.7 to 4.2 min each on 16 vCPUs (Intel Xeon).", "BoltzTraP2, band interpolation and Boltzmann transport, 3 runs (20 atoms, 21 bands): from 32 s (339 irreducible k-points) to 56 s (543 irreducible k-points) on 4 vCPUs (AMD EPYC), summing to 2.1 min.", "BoltzTraP2, band interpolation and search for valleys (20 atoms, 21 bands, 181 irreducible k-points): 3 s on 4 vCPUs (Intel Xeon).", "Together these used 2.4 vCPU-hours."]}}